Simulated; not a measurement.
{"material": "amorphous Hf₅₈Si₂₉Ti₁₃ oxide", "nominal_atomic_percent": {"Hf": 19.33, "O": 66.67, "Si": 9.67, "Ti": 4.33}, "how_its_cells_were_made": "The learned potential PET-MAD-S 1.6 cooled 6 melts of about 100 atoms (starting temperature 3900 to 4400 K) at 85 to 98 K/ps, with its pressure corrected to DFT's, to 45% of their starting temperature, and then to 300 K in a few ps. VASP, in r²SCAN+rVV10 without spin, then relaxed each glass's atoms and volume at 0 K. Springs kept the hot anions from pairing. So fast a quench leaves more disorder than a real glass has, and the composition may really crystallise or unmix.", "cell": "Number 3 of 6. One cell's values scatter about the glass's.", "atoms_in_the_cell": {"Hf": 20, "O": 68, "Si": 10, "Ti": 4}, "structure": {"method": "A learned potential's quench, last relaxed in r²SCAN+rVV10 by our DFT code.", "cubic_cell_side_angstrom": 10.912, "positions_angstrom": {"Hf": [[10.34, 5.06, 4.27], [7.98, 1.78, 8.29], [10.77, 1.99, 7.02], [8.26, 4.92, 7.0], [5.81, 7.05, 8.13], [9.93, 9.77, 7.99], [3.08, 5.04, 6.8], [2.29, 9.79, 2.43], [2.01, 10.69, 5.72], [3.95, 4.58, 3.75], [0.5, 1.14, 10.29], [7.53, 8.34, 5.38], [3.16, 1.84, 1.07], [9.68, 6.75, 10.4], [3.08, 1.76, 8.23], [3.87, 7.04, 0.83], [10.63, 3.71, 1.36], [1.42, 2.65, 4.14], [1.65, 4.64, 9.76], [7.6, 3.57, 3.37]], "O": [[8.72, 8.19, 3.85], [1.35, 0.44, 3.89], [0.3, 10.79, 6.69], [9.47, 10.89, 4.01], [5.27, 1.42, 5.28], [9.23, 4.56, 2.59], [2.03, 1.77, 6.2], [7.2, 2.26, 9.96], [8.95, 1.0, 6.46], [7.0, 3.08, 6.85], [10.16, 6.0, 6.13], [7.18, 10.42, 5.23], [5.58, 8.64, 4.58], [3.87, 6.28, 5.02], [7.48, 2.63, 1.62], [0.87, 4.27, 3.0], [2.76, 1.19, 10.07], [3.75, 10.88, 1.63], [10.76, 3.17, 5.36], [9.81, 10.74, 0.98], [2.23, 4.33, 5.07], [2.38, 8.7, 0.6], [5.84, 4.25, 3.62], [6.09, 10.9, 2.77], [5.01, 1.88, 7.83], [3.55, 10.18, 4.27], [6.88, 5.26, 8.71], [10.78, 6.74, 3.27], [5.06, 8.85, 7.39], [7.55, 10.73, 8.53], [4.01, 6.45, 7.71], [7.76, 1.92, 4.33], [5.16, 8.6, 1.35], [0.27, 9.26, 2.84], [3.01, 8.0, 3.03], [8.41, 4.65, 5.01], [5.36, 6.57, 10.31], [3.15, 10.7, 7.48], [0.8, 10.07, 9.64], [6.94, 8.29, 9.17], [9.37, 8.14, 1.33], [5.93, 4.22, 0.17], [7.05, 6.67, 6.51], [8.73, 8.93, 6.73], [1.68, 3.21, 0.39], [2.71, 8.66, 6.18], [3.96, 5.66, 2.14], [7.95, 5.98, 0.1], [1.19, 5.59, 7.84], [10.67, 2.13, 2.84], [9.36, 8.89, 9.87], [2.86, 8.54, 8.98], [9.51, 6.2, 8.46], [7.44, 9.94, 0.26], [3.08, 3.83, 8.44], [4.57, 3.85, 6.04], [0.63, 7.46, 10.12], [10.08, 2.31, 0.15], [1.01, 2.38, 8.65], [1.34, 0.56, 1.32], [9.35, 3.34, 7.78], [0.22, 8.15, 7.56], [5.3, 10.33, 10.07], [5.11, 1.85, 0.68], [2.75, 5.9, 10.57], [10.75, 5.09, 10.77], [3.15, 2.75, 2.96], [9.89, 0.87, 8.78]], "Si": [[1.62, 8.72, 10.04], [10.83, 6.59, 7.49], [9.0, 9.5, 0.42], [6.46, 2.7, 0.41], [10.03, 8.09, 2.9], [6.58, 5.48, 10.34], [3.5, 9.08, 7.61], [6.74, 9.81, 9.58], [5.48, 2.57, 6.43], [8.37, 0.62, 5.0]], "Ti": [[3.83, 8.04, 4.65], [10.6, 0.36, 2.63], [5.43, 10.28, 1.06], [5.46, 10.71, 4.36]]}}, "density": {"method": "The volume that VASP's r²SCAN+rVV10 gave after the learned potential's quench.", "known_error": "It was 4% from the measured density (root mean square) in 45 oxide glasses and dense films.", "g_per_cm3": 6.56}, "thermal_conductivity": {"method": "Calculated by the harmonic theory of Allen and Feldman, in r²SCAN+rVV10 without spin, by our plane-wave PAW DFT code. That relaxed the cell's atoms again at its volume, to 0.003 eV/Å, and found its force constants by perturbation theory, at 500 eV and Γ. They were interpolated to 4×4×4 wavevectors, with the long-ranged forces of the Born charges. A mode's diffusivity sums its couplings to the others by the heat flux, and we gave that sum's delta function a Gaussian's standard deviation of 1.2 meV, which is four spacings of the lower half of the modes. The modes have Bose–Einstein statistics, and the structure is frozen at every temperature. Anharmonicity, the long free paths of sound waves, any electrons' heat and a film's interfaces are left out.", "known_error": "It usually reads low, and it failed its check on films. For about 55 bulk oxide glasses at room temperature, it gave a median 0.8 of the measured value, and 0.65 to 1.1 for eight in ten. About a quarter of those were measured as diffusivities, which we multiplied by our own heat capacities. For 19 oxide and nitride films the median was 0.8 too, but that range was 0.5 to 1.6, and it predicted the changes between one laboratory's films no better than assuming none. In–Zn and In–Ga–Zn oxides read 0.45 to 0.75, and no oxide of Hf or Zr could be checked. Other temperatures are nearly unchecked, and the cold values can be much lower still, as Si₃N₄'s was at 100 K.", "at_300_k_w_per_m_k": 0.718, "along_x_y_and_z_at_300_k_w_per_m_k": [0.654, 0.715, 0.785], "by_temperature_w_per_m_k": {"100 K": 0.366, "150 K": 0.498, "200 K": 0.595, "250 K": 0.665, "300 K": 0.718, "400 K": 0.788, "500 K": 0.829, "600 K": 0.855}}, "dielectric_response": {"method": "Perturbation theory in r²SCAN+rVV10 by our DFT code, on a shifted 2×2×2 mesh, with the ions' part from the harmonic modes at Γ. One soft mode can dominate that part in a cell.", "known_error": "These weren't themselves checked against measurements. In 356 oxide cells both constants were a median 2% above those of a method in VASP, whose static constant erred by about 25% against measured oxides. That one was 1.6 to 1.8 times too high for five of nine films with much La or Zr, and only 0.4 to 0.6 of the four highest measured constants, those of Nb₂O₅, SrTa₂O₆, LaLuO₃ and a bismuth borate.", "electronic_dielectric_constant": 3.71, "static_dielectric_constant": 13.9, "mean_born_charges_e": {"Hf": 4.93, "O": -2.26, "Si": 3.72, "Ti": 4.43}}, "run_times": ["r²SCAN+rVV10 relaxation, perturbation theory with a field and Allen–Feldman sums in our DFT code (102 atoms): 703 s on 16 vCPUs (AMD EPYC)."]}